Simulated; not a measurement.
{"formula": "KYMnSe3", "space_group": "Cmcm", "property": "magnetic ground state among collinear orders", "method": {"name": "r²SCAN+rVV10", "program": "dft", "known_error": "On insulators without a U in our tests, it told rightly whether a magnet has a net moment or is an antiferromagnet in 124 of 135, missed measured ordered moments by 0.4 μB on average, and gave an order to 9 of 22 that really have none. Its competing phases and elements may have used any of our builds. Put on one zero, their energies agreed within 0.13 meV per atom in nine of ten, but about one magnetic run in fifty ended in another state."}, "notes": ["The moments are spins alone, and a site's is that within a sphere whose radius is about 0.4 of its atom's shortest bond.", "Without a U, the gap in r²SCAN+rVV10 of a compound with moments on an open d shell can be several times too narrow."], "caution": "Some of these results are doubtful; see the notes after them.", "structure": {"cell": {"a": 4.143, "b": 14.411, "c": 10.968}, "sites": [["K", "4c", 0, 0.2551, 0.25], ["Y", "4a", 0, 0, 0], ["Mn", "4c", 0, 0.5372, 0.25], ["Se", "4c", 0, 0.9344, 0.25], ["Se", "8f", 0, 0.3701, 0.5604]], "relaxed_in": "r²SCAN+rVV10", "starting_structure": "a calculated one from the Alexandria database"}, "values": {"magnetic_order": "antiferromagnetic", "kind_of_order_is_decided_in_this_method": true, "net_moment_μB_per_formula_unit": 0.0, "site_moments_μB": {"Mn": [4.1, -4.1]}, "list_of_orders": [{"order": "the ground state's order (spins opposed in all of the Mn–Mn pairs at 4.16 Å, none at 5.60 Å and half at 7.50 Å)", "energy_meV_per_magnetic_atom": -72}, {"order": "spins opposed in all of the Mn–Mn pairs at 4.16 Å, half at 5.60 Å and half at 7.50 Å", "energy_meV_per_magnetic_atom": -63}, {"order": "spins opposed in all of the Mn–Mn pairs at 4.16 Å, all at 5.60 Å and half at 7.50 Å", "energy_meV_per_magnetic_atom": -53}, {"order": "spins opposed in none of the Mn–Mn pairs at 4.16 Å, all at 5.60 Å and none at 7.50 Å", "energy_meV_per_magnetic_atom": -43}, {"order": "parallel spins", "energy_meV_per_magnetic_atom": 0}]}, "ground_state": {"method": "r²SCAN+rVV10", "program": "dft", "energy_above_hull_meV_per_atom": 24}, "notes_on_the_results": {"notes": ["By their coarse meshes of k-points, the list's energies can be several meV off.", "Spins are opposed in all of the Mn–Mn pairs at 4.14 Å and in none at 5.59 Å. The spins form alternating (110) layers, 4.0 Å apart.", "This is the lowest state found from nine collinear starts. The list's distances and energies, per Mn, are from rougher runs with fewer k-points, on the structure relaxed from parallel spins. With the two compared states relaxed and with the full k-points, this state lies 74 meV per Mn below parallel spins. The list leaves out further states, from −42 up."]}}